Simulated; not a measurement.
{"formula": "GeSiO4", "space_group": "P3_121", "property": "point defect", "of": {"defect": "V on Ge's site"}, "method": {"name": "r²SCAN supercell at one k-point, searched from several starting structures in PBEsol, relaxed in VASP, given its energies by single points in our DFT code, corrected for its size, and set against HSE06's band edges", "program": "VASP 6.6.1 for the supercells' structures, with our DFT code for their energies, our DFT code for the band edges and the permittivity, and pydefect 0.10.1 for the correction", "known_error": "Twenty-nine levels of Ti to Cu, nearly all in tetrahedral semiconductors, were 0.2 eV from measured ones on average, but both in gaps of over 3.5 eV were 0.8 too high; formation energies were 0.5 eV off for Schottky and Frenkel pairs, nearly all in halides, and a like calculation of neutral oxygen vacancies was 0.8 eV off. All those tests but the oxygen vacancies' had VASP's energies for the supercells, and not our DFT code's. The cells weren't relaxed again in our DFT code, which would usually change the energies only slightly. A capture's relaxation and emission peak are more sensitive to that."}, "notes": ["Charges from +1 to −1 were calculated, in a supercell of 72 atoms whose images lie 9.9 Å apart. There, at one mean-value k-point, away from Γ, VASP relaxed 13 defect structures with PBEsol, and then, with r²SCAN, the best at each charge that the defect held. A relaxation stops, often at its first step in the second functional, once it is predicted to gain under 4 meV more in the first or 8 meV in the second, and that gain is counted. One that runs out of steps may have up to 50 meV left. The size correction (after Kumagai and Oba) uses a static permittivity of 5.1 to 5.3 by axis.", "Where V has a partly filled d or f shell, its levels are less sure, since r²SCAN misplaces such a shell.", "The remaining notes are on the crystal's structure and ground state.", "The gap in r²SCAN is typically 20 to 30% too narrow, by our tests."], "caution": "Some of these results are doubtful; see the notes after them.", "values": {"host_band_gap_eV": 6.5, "stable_charges": [1, 0, -1], "transition_levels": [{"charges": "+1/0", "above_valence_band_eV": 3.51, "below_conduction_band_eV": 2.99}, {"charges": "0/-1", "above_valence_band_eV": 5.13, "below_conduction_band_eV": 1.38}], "formation_energy_with_fermi_level_at_valence_band_top_eV": {"+1": -2.84, "0": 0.68, "-1": 5.8}, "formation_energy_with_fermi_level_in_mid_gap_eV": 0.42, "growth_for_these_energies": {"favours_the_defect": "most", "chemical_potentials_from_elements_at_0_K_eV": {"V": -3.98, "Ge": -1.56}, "in_equilibrium_with": ["the phases into which the crystal would decompose, in its place", "solid SiO₂ from the Materials Project", "solid V₉O₁₇", "solid V₆O₁₃ from the Materials Project"]}, "unpaired_electrons": {"+1": 0, "0": 1, "-1": 2}, "capture_of_a_carrier": {"charge_before": 0, "captures": "hole", "zero_phonon_line_eV": 3.51, "relaxation_energy_eV": 1.09, "mean_phonon_energy_meV": 108, "huang_rhys_factor": 10.1, "classical_barrier_to_nonradiative_capture_eV": 1.35, "emission_peak_if_radiative_eV": 2.42, "emission_width_at_300_K_eV": 0.82}}, "structure": {"cell": {"a": 4.95, "c": 11.063}, "sites": [["Ge", "3a", 0.4577, 0, "1/3"], ["Si", "3b", 0.4588, 0, "5/6"], ["O", "6c", 0.1063, 0.7015, 0.2791], ["O", "6c", 0.1254, 0.7195, 0.7867]], "relaxed_in": "r²SCAN", "starting_structure": "an ordered model of a disordered alloy, made by putting other elements into a structure from the Materials Project or the Crystallography Open Database and relaxing it with the learned potential PET-OMat"}, "ground_state": {"method": "r²SCAN", "program": "our DFT code", "energy_above_hull_meV_per_atom": 41, "magnetic_order": "none"}, "notes_on_the_results": {"notes": ["Aligned by the mean electrostatic potential, HSE06's valence-band top lies 0.86 eV below r²SCAN's, and its conduction-band bottom 0.36 eV above r²SCAN's, whose gap is 5.28 eV with the supercell's settings. Unless it is said below, a deep level stays put while those edges move, so its depth changes by that edge's shift.", "The formation energies and levels are from single points in our DFT code with r²SCAN, at the same k-point, on the structures that VASP relaxed: the perfect cell's and the defect's at charges of +1, 0 and −1. The elements' energies are our DFT code's too, as the chemical potentials are. The structures, the spins, the orbitals that decide which states count and the relaxation that follows a capture are VASP's. So are r²SCAN's own gap and band edges above, and the energy by which the perfect crystal traps a carrier, which therefore compares only roughly with the energies here.", "At a charge of +1, it has 4 O at 1.72 Å, where Ge had 4 O at 1.74 Å. At a charge of 0, with one unpaired electron and 97% of the atoms' spin on one V, it has 4 O at 1.79 Å, where Ge had 4 O at 1.74 Å. At a charge of −1, with two unpaired electrons and 97% of the atoms' spin on one V, it has 4 O at 1.88 Å, where Ge had 4 O at 1.74 Å.", "These energies put the crystal 41 meV per atom above its competing phases of other formulas, so it is taken as level with them, which narrows the chemical potentials' range or fixes them.", "At a charge of 0 the defect can capture a hole from the valence-band top, which frees 3.51 eV. The atoms then move, by 1.8 amu^½ Å in mass-weighted distance, and give 1.09 eV to phonons, so the emission peaks at 2.42 eV. Of that relaxation, 0.37 eV is the correction for the cell's size, mostly for the ions' polarisation beyond it. The motion and its forces are only those within the cell. By the forces that set off that motion, the phonons' mean energy is 108 meV, and so the Huang–Rhys factor is 10. That makes the band 0.81 eV wide at half its height in the cold, and 0.82 eV at 300 K. The two states' parabolas cross 1.3 eV up, which is the classical barrier to capture without light. Any error in HSE06's gap passes into these energies. Stiff modes rule the phonons' mean energy, so the Huang–Rhys factor is a lower bound. This isn't the light of a transition within V's own d or f shells, which wasn't calculated. The hole is taken from its band's edge, though by this method it first traps itself in this crystal, by 0.80 eV, which would lower the zero-phonon line by as much. In our tests in GaN, this method's emission peaks were 0.15 to 0.9 eV too low.", "O₂ is taken as no richer than at 1000 K and 1 bar, and all else is at 0 K. With the Fermi level less than 2.84 eV above the valence-band top, or less than 0.70 eV below the conduction-band bottom, its energy is below zero, so it would form until it had pushed the Fermi level back.", "Only the nearest neighbours are listed, so longer bonds may be left out. HSE06 often makes so wide a gap too narrow, by a few tenths of an eV or, in the widest, by over 2 eV, so levels may lie further from one edge or both than is given, and one just inside the true gap may be missed. The edges' error also passes into the formation energies of charged states, and of those with a shallow or localised carrier."]}, "run_times": {"this_property": ["Our DFT code, r²SCAN single point, 5 runs: from 7 s (18 atoms, 50 k-points) to 40 s (72 atoms, 1 k-point, spin-polarised) on 4 vCPUs, summing to 2.1 min.", "Our DFT code, HSE06 single point with band energies (18 atoms, 36 k-points, bands at 1 k-point): 31 s on 16 vCPUs (AMD EPYC).", "Our DFT code, r²SCAN single point with band energies (18 atoms, 108 k-points, bands at 4 k-points): 14 s on 4 vCPUs (AMD EPYC).", "Our DFT code, r²SCAN DFPT Γ-point phonons, permittivity and Born charges with their ground state (18 atoms, 50 k-points, 50-point k-mesh for the density and further k-points of its own for the field's response): 34 s on 16 vCPUs (AMD EPYC).", "pydefect, finite-size charge corrections, 13 runs: 2 to 3 s each on 4 vCPUs (AMD EPYC), summing to 30 s.", "Its runs, timed or not, include those on the perfect crystal, and any on an element, but not those behind its hull of competing phases."]}}